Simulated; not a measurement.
{"formula": "Y4Rh3Si", "space_group": "Pmm2", "property": "optical response and colour of a metal", "method": {"name": "r²SCAN", "program": "dft", "known_error": "In our tests on 21 metals, its reflectance near 633 nm missed the measured one by 4 percentage points in the median, but by 19 to 28 in copper, TiN and AuAl₂, and in an earlier test by 38 in VN."}, "notes": ["The spectrum is that of independent particles, without local fields or spin–orbit coupling. The free electrons' damping isn't calculated, but taken as 0.1 eV. The transitions between bands are smeared by 0.1 eV, and their lifetimes, which would smooth peaks and dips, are left out.", "A reflectance is a flat surface's at normal incidence, and the colour is that of its mirror reflection in daylight. They and ε are means over polarisations. The film is free-standing and has that mean ε, and the sunlight is AM1.5G. The sphere is far smaller than the wavelength, and a value for a range is a mean over photon energy.", "The lowest plasmon is taken as the first energy at which ε₁ rises through zero with an ε₂ under 2, or under 5 if that zero is sharp. The strongest peak of energy loss can lie far higher. Over 8 eV ε₁ often grazes zero, so the plasmon can be many eV wide, and another zero could have counted. Its energy hasn't been tested against measurement."], "structure": {"cell": {"a": 3.927, "b": 4.116, "c": 10.657}, "sites": [["Y", "1a", 0, 0, 0], ["Y", "1b", 0, 0.5, 0.2899], ["Y", "1c", 0.5, 0, 0.504], ["Y", "1d", 0.5, 0.5, 0.7816], ["Rh", "1a", 0, 0, 0.7304], ["Rh", "1b", 0, 0.5, 0.5597], ["Rh", "1c", 0.5, 0, 0.2109], ["Si", "1d", 0.5, 0.5, 0.0764]], "relaxed_in": "r²SCAN", "starting_structure": "a calculated one from the Alexandria database"}, "values": {"unscreened_plasma_energy_of_free_electrons_eV": 2.27, "least_unscreened_plasma_energy_over_polarisations_eV": 1.36, "polarisation_of_plasmon_and_onset": "along a", "lowest_plasmon_eV": 13.36, "interband_onset_eV": null, "reflectance_percent": {"450 nm": 55, "550 nm": 58, "633 nm": 58, "650 nm": 59}, "permittivity_at_633_nm": {"ε1": -3.0, "ε2": 23}, "interband_ε2": {"0.5 eV": 68, "0.75 eV": 53, "1 eV": 36, "1.25 eV": 34, "1.5 eV": 32, "2 eV": 23, "3 eV": 12, "5 eV": 6.0}, "plasmonic_quality_−ε1/ε2_at_633_nm": 0.13, "colour_CIELAB": {"L*": 81, "a*": 0, "b*": 2, "C*": 2}, "sunlight_absorbed_by_an_opaque_piece_percent": 41, "daylight_through_a_10_nm_film_percent": 22, "width_of_hyperbolic_range_eV": 0.0, "absorption_of_a_small_sphere_in_water_um2_per_um3": {"400 to 700 nm": 16, "700 to 1350 nm": 4.3}, "mean_interband_ε2_from_800_to_2500_nm": 42}, "ground_state": {"method": "r²SCAN", "program": "dft", "energy_above_hull_meV_per_atom": 60, "magnetic_order": "none"}, "notes_on_the_results": {"notes": ["The free electrons' plasma energy is 2.27 eV (2.9 along a, 2.2 along b and 1.4 along c). The plasmon is given for light polarised along a, where the crystal conducts best. That polarisation's ε₁ first rises through zero at 0.89 eV, but with an ε₂ of 36 that is too damped to count as a plasmon. The lowest zero that is sharp, or has little loss, is the plasmon at 13.36 eV.", "For light polarised along a, the ε₂ of the transitions between bands is already over 1 at 0.3 eV, the lowest energy that is looked at, so no onset is given. A clear window, in which it stays under 1 just above the plasmon, is looked for only where the plasmon lies under 5 eV.", "At 633 nm, by axis, ε is −3.7 + 24i along a, −6.5 + 25i along b and 1.3 + 20i along c. Depending on the polarisation, it reflects 60% along a, 62% along b and 53% along c, a contrast of 10 points by the unrounded values.", "The absorption of a small sphere of it in water has no strong, clear peak between 0.5 and 5 eV, but rises to 76 μm² per μm³ by 5 eV. The sphere's plasmon needs ε₁ near −3.5 and a small ε₂.", "From 0.3 eV, the lowest energy that is looked at, to 1.16 eV, ε₁ is negative for one polarisation and positive for another, and that is the widest of several such stretches. But to count as hyperbolic it has to be larger in size than ε₂ in both, and no such range is 0.05 eV wide. Within that stretch it comes nearest at 0.84 eV, where ε is −1.6 + 38i along a, −15 + 56i along b and 23 + 43i along c."]}, "run_times": {"this_property": ["r²SCAN single point with independent-particle optics (8 atoms, 336 k-points, 168-point k-mesh for the optics, 136 bands, k·p interpolation between the k-points): 84 s on 4 vCPUs (AMD EPYC)."]}}